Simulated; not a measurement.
{"formula": "Ba2MnTe3", "space_group": "Cmcm", "property": "Bader charges", "method": {"name": "r²SCAN+rVV10, with Bader's analysis of the density", "program": "our DFT code", "known_error": "In our tests on over 100 crystals, our DFT code's and VASP's mean charges of an element differed by 0.01 e in the median, and by about 0.3 e at most, in perchlorates, where our DFT code's match a calculation with all the electrons."}, "notes": ["A Bader charge is not an oxidation state: in a salt it's usually smaller, and in an alloy it also counts how the atoms share the space.", "Our own script averages the atoms' charges, and gives any maximum of the density on a bond between two like atoms of a non-metal or metalloid to those atoms.", "The values leave out spin–orbit coupling.", "The remaining notes are on the crystal's structure and ground state.", "Without a U, the gap in r²SCAN+rVV10 of a compound with moments on an open d shell can be several times too narrow.", "With spin–orbit coupling a gap in r²SCAN+rVV10 is usually too narrow, so it needn't be nearer the real one than the gap without.", "r²SCAN+rVV10 can choose the wrong magnetic order, or give one to a crystal that really has none."], "caution": "The crystal's structure or ground state is in some doubt; see the notes after the results.", "values": {"mean_charges_e": {"Ba": 1.42, "Mn": 0.86, "Te": -1.23}, "mean_basin_volumes_Å3": {"Ba": 29.6, "Mn": 17.2, "Te": 51.1}}, "structure": {"cell": {"a": 4.697, "b": 14.818, "c": 13.189}, "sites": [["Ba", "4a", 0, 0, 0], ["Ba", "4c", 0, 0.2514, 0.25], ["Mn", "4c", 0, 0.5385, 0.25], ["Te", "4c", 0, 0.9327, 0.25], ["Te", "8f", 0, 0.3495, 0.5876]], "relaxed_in": "r²SCAN+rVV10", "starting_structure": "a calculated one from the Open Quantum Materials Database"}, "ground_state": {"method": "r²SCAN+rVV10", "program": "our DFT code", "energy_above_hull_meV_per_atom": 57, "magnetic_order": "antiferromagnetic"}, "notes_on_the_results": {"notes": ["The remaining notes are on the crystal's structure and ground state.", "The crystal lies 57 meV per atom above another structure of this formula, a measured one (COD 7221357) in space group Pnma.", "The ground state's band edges weren't searched for again with spin–orbit coupling, so its gap with that may be too wide."]}, "run_times": {"this_property": ["Our DFT code, r²SCAN+rVV10 single point with Bader charges (24 atoms, 48 k-points, spin-polarised): 71 s on 16 vCPUs (AMD EPYC)."]}}